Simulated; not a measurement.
{"series": "Guests making the same hops into vacancies of amorphous Ta₅₀C₂₅N₂₅, in which only the guest changes", "guest": "K", "host": "amorphous Ta₅₀C₂₅N₂₅", "what": "One K atom on a site of Ta, hopping into a vacancy of that site's element beside it. A real glass needn't diffuse by vacancies, which can close up, above all when it's warm.", "method": "Plane-wave PAW DFT in our DFT code, in neutral cells at the host's own lattice, with a Gaussian smearing of 0.1 eV and no vibrational terms. r²SCAN relaxed the atoms to about 0.025 eV/Å, and ran climbing-image elastic bands to 0.06, at the one k-point (¼, ¼, ¼) and without the program's default test that a top has only one unstable direction. Its energies are single points with a search for lower electronic states, on a shifted 2×2×2 mesh, with a smooth cutoff centred on 510 eV, and are extrapolated to no smearing. PBEsol and RPBE have the same structures, scaled to the host's volume in that functional, with no relaxation or search of their own, so a very low barrier can come out negative. They start from r²SCAN's state, or for a foreign guest from V to Ni afresh, with a moment on it.", "search": "The learned potential PET-MAD-S 1.6 tried 24 random vacancies, each with up to three of its nearest like atoms. 22 stayed open at both ends of a hop with a barrier, and each took its easiest such hop. r²SCAN ran 12 of them for the host's own atom, and these are among those that it confirmed. So they aren't a fair sample of all its sites, and probably favour that atom over a guest. A guest starts from that atom's band. The potential also relaxed three bowed paths for it, and r²SCAN ran the lowest that went another way, if that was about as low. Other neighbours' hops, and the vacancy's way back round the guest, weren't tried.", "definitions": "The substitution energy is that of exchanging a host atom for the guest, with both elements as reservoirs. It and the binding count from any lower state to which the host relaxed once its atom was put back (host_settled_by_eV). A vacancy's formation energy is against its own element too. The binding is positive where the guest makes the vacancy cheaper to form. The barrier is the path's top over its start. The activation over the host's own atom is the guest's barrier, less that atom's on the same hop and less the binding. An element's reference is its crystal, relaxed in each functional: body-centred cubic K; body-centred cubic Ta. A rate is (kT/h) exp(−barrier/kT), with that prefactor assumed, for a guest that is already at the start. It ignores the hop back, and so is no rate of diffusion. Neighbours lie within 0.45 Å of the sum of the two covalent radii. Charges and volumes are Bader's, and are null where the program warned of unstable basins at or beside the guest, and for Be, whose charges proved erratic. Moments are Hirshfeld's, and in a host that is otherwise no magnet a small one on the cell alone may be an artefact. atoms_near lists those within 3.6 Å of the guest, by their x, y and z from it in Å. band is at the one k-point, and gives each image's distance of the guest from its start in Å, and its energy in eV. Of the other bands, an unfinished one was usually stopped as too high, so its top is no saddle, and one to no well ends under 0.05 eV below its top. band's_warnings are the program's own codes. estimated_change_at_a_relaxed_volume_eV comes from the pressures and the bulk modulus, and isn't included in any value.", "lab_check": "This sort of host hasn't been checked. In metallic glasses, changes between guests in the main method's mean activation over the host's own atom missed those in measured activation energies of diffusion by 105% of their size.", "known_errors": "Sites differ, and one guest's barriers in one host scatter by a median 60% of their mean. A missed path leaves a barrier too high. Twice as many bowed paths from another seed moved 48 barriers by a mean of 0.000 eV (0.0% of their mean size). Going from the one k-point to the mesh moved 1309 barriers of voids and vacancies by a mean of 0.05 eV (5% of their mean size), and a 3×3×3 mesh then moved 16 voids' barriers by a mean of 0.02 eV (1% of their mean size). VASP's r²SCAN, on the same structures, differed from 23 barriers by a mean of 0.005 eV (0.5% of their mean size). The test of a top's order left 13 voids' barriers unchanged, 12 of them in metallic glasses. Three more, in trial cells of nitrides, gave no comparison, as the repeat found a lower start. No larger cell was tried.", "the_host": {"cells": "3 periodic cells with no surface, chosen from four or five for a low energy and no strong Bragg peak, though so small a cell can be partly ordered or demixed. Learned potentials quenched them from the melt (NEP89, under 1 GPa, at about 800 K/ps; PET-MAD-S 1.6 at about 400 K/ps), with springs to keep hot anions from pairing. The learned PET-MAD-S 1.6 annealed each briefly and kept whichever of 370 or more local disturbances, swaps of unlike atoms among them, lowered it, and r²SCAN relaxed it to about zero stress. Such a glass can still settle further, and a deposited film can be more porous, less pure or crystalline.", "atoms_in_a_cell": {"C": 28, "N": 28, "Ta": 56}, "in_r²SCAN_without_spin": {"density_g_cm3": 13.26, "one_cell's_rough_bulk_modulus_GPa": 240, "states_at_the_Fermi_level_per_eV_and_atom": 0.29, "mean_Bader_charges_e": {"C": -1.75, "N": -1.7, "Ta": 1.73}}}, "over_the_hops": {"on_Ta_sites": {"substitution_energy_eV": {"count": 4, "mean": {"r²SCAN": 4.64, "PBEsol": 4.85, "RPBE": 4.77}, "r²SCAN's_range": [3.53, 5.49], "r²SCAN's_standard_error": 0.41, "methods'_agreement_beyond_0.05_eV": {"on_each_member's_sign": {"agree": 4, "disagree": 0}, "on_each_pair's_order": {"agree": 6, "disagree": 0}}}, "binding_to_the_vacancy_eV": null, "barrier_eV": {"count": 1, "mean": {"r²SCAN": 0.45, "PBEsol": 0.21, "RPBE": 0.38}, "methods'_agreement_beyond_0.05_eV": {"on_each_member's_sign": {"agree": 1, "disagree": 0}}}, "activation_over_the_host's_own_atom_eV": null}}, "hops": [{"hop": 1, "cell": 1, "between_sites_of": "Ta", "no_barrier": "From both sites the guest relaxed to within 1 Å of one place, so it makes no hop between them.", "no_binding": "The guest's places with and without the vacancy are 2.0 Å apart, so the difference between two sites would count as binding.", "doubts": ["At the start, the guest lies over 1 Å from its place in the hop of the host's own atom."], "substitution_energy_eV": {"r²SCAN": 4.93, "PBEsol": 5.13, "RPBE": 5.09}, "barrier_of_the_host's_own_atom_eV": {"r²SCAN": 1.54, "PBEsol": 1.58, "RPBE": 1.54}, "vacancy's_formation_energy_with_no_guest_eV": {"r²SCAN": 2.7, "PBEsol": 3.16, "RPBE": 2.43}, "in_r²SCAN": {"with_no_vacancy": {"distance_from_the_site_Å": 0.6, "neighbours": {"C": {"count": 3, "shortest_Å": 2.46, "mean_Å": 2.55}, "N": {"count": 1, "shortest_Å": 3.05, "mean_Å": 3.05}, "Ta": {"count": 13, "shortest_Å": 2.64, "mean_Å": 3.39}}, "charge_e": 0.56, "volume_Å³": 14.4, "moment_μB": 0.0}, "at_the_start": {"neighbours": {"C": {"count": 3, "shortest_Å": 2.55, "mean_Å": 2.68}, "N": {"count": 2, "shortest_Å": 2.41, "mean_Å": 2.63}, "Ta": {"count": 12, "shortest_Å": 3.12, "mean_Å": 3.58}}, "charge_e": 0.69, "volume_Å³": 15.3, "moment_μB": 0.0, "atoms_near": "N 1.72 -0.92 -1.42; C -1.53 1.69 1.13; C -2.05 -1.50 -1.03; C -0.83 1.57 -2.11; N 1.52 2.41 0.02; Ta 2.04 -2.36 -0.04; Ta -0.61 0.46 3.09; Ta -2.16 0.13 -2.40; Ta 0.09 3.07 1.28; N 0.45 -3.17 0.98; C 3.17 -0.72 0.89; Ta -1.41 -3.07 0.06; Ta 2.62 1.37 1.77"}}}, {"hop": 2, "cell": 2, "between_sites_of": "Ta", "no_barrier": "From both sites the guest relaxed to within 1 Å of one place, so it makes no hop between them.", "no_binding": "The guest's places with and without the vacancy are 2.1 Å apart, so the difference between two sites would count as binding.", "doubts": ["At the start, the guest lies over 1 Å from its place in the hop of the host's own atom."], "substitution_energy_eV": {"r²SCAN": 3.53, "PBEsol": 3.72, "RPBE": 3.8}, "barrier_of_the_host's_own_atom_eV": {"r²SCAN": 1.11, "PBEsol": 1.12, "RPBE": 0.91}, "vacancy's_formation_energy_with_no_guest_eV": {"r²SCAN": 2.4, "PBEsol": 2.93, "RPBE": 2.15}, "in_r²SCAN": {"with_no_vacancy": {"distance_from_the_site_Å": 0.3, "neighbours": {"C": {"count": 4, "shortest_Å": 2.64, "mean_Å": 2.74}, "N": {"count": 2, "shortest_Å": 2.42, "mean_Å": 2.46}, "Ta": {"count": 11, "shortest_Å": 2.67, "mean_Å": 3.29}}, "charge_e": 0.6, "volume_Å³": 13.3, "moment_μB": 0.0}, "at_the_start": {"neighbours": {"C": {"count": 6, "shortest_Å": 2.61, "mean_Å": 2.7}, "Ta": {"count": 12, "shortest_Å": 3.24, "mean_Å": 3.56}}, "charge_e": 0.71, "volume_Å³": 15.5, "moment_μB": 0.0, "atoms_near": "C -1.38 1.22 1.85; C 1.83 0.00 -1.87; C -1.84 1.14 -1.54; C -0.82 -1.86 -1.75; C 1.52 -2.12 0.78; C -0.85 2.17 -1.74; Ta -0.36 0.00 3.22; Ta -1.92 2.71 0.25; Ta 0.36 -3.25 -0.67; Ta 0.67 -1.28 -3.15; C -1.47 -3.05 0.84; Ta 1.14 1.76 -2.81; Ta -0.03 -2.71 2.25; Ta 3.08 -1.58 -0.66; N 2.58 2.35 0.70; Ta 2.41 -1.00 2.43"}}}, {"hop": 3, "cell": 2, "between_sites_of": "Ta", "no_barrier": "From both sites the guest relaxed to within 1 Å of one place, so it makes no hop between them.", "no_binding": "The guest's places with and without the vacancy are 2.3 Å apart, so the difference between two sites would count as binding.", "doubts": ["At the start, the guest lies over 1 Å from its place in the hop of the host's own atom."], "substitution_energy_eV": {"r²SCAN": 5.49, "PBEsol": 5.7, "RPBE": 5.57}, "barrier_of_the_host's_own_atom_eV": {"r²SCAN": 0.99, "PBEsol": 0.83, "RPBE": 0.94}, "vacancy's_formation_energy_with_no_guest_eV": {"r²SCAN": 2.45, "PBEsol": 3.0, "RPBE": 2.22}, "in_r²SCAN": {"with_no_vacancy": {"distance_from_the_site_Å": 0.4, "neighbours": {"C": {"count": 4, "shortest_Å": 2.5, "mean_Å": 2.59}, "N": {"count": 1, "shortest_Å": 2.38, "mean_Å": 2.38}, "Ta": {"count": 12, "shortest_Å": 2.93, "mean_Å": 3.25}}, "charge_e": 0.57, "volume_Å³": 13.1, "moment_μB": 0.0}, "at_the_start": {"neighbours": {"C": {"count": 6, "shortest_Å": 2.52, "mean_Å": 2.85}, "N": {"count": 2, "shortest_Å": 2.39, "mean_Å": 2.62}, "Ta": {"count": 12, "shortest_Å": 3.05, "mean_Å": 3.46}}, "charge_e": 0.68, "volume_Å³": 14.1, "moment_μB": 0.0, "atoms_near": "N 1.66 -1.31 1.10; C -0.80 1.98 -1.34; C -1.42 -1.51 1.50; N -0.68 2.09 1.80; C 2.27 1.34 1.15; C -2.53 -0.68 1.42; C -1.06 -2.03 -1.92; Ta -1.15 0.39 2.79; Ta -1.65 0.44 -2.56; Ta 3.06 -0.20 -0.36; C 2.11 -1.03 -2.10; Ta 1.25 0.75 -2.91; N -3.11 -0.25 -1.07; Ta -2.39 -2.30 -0.35; C -3.01 0.70 1.49; Ta 0.22 -2.31 2.55; Ta 2.37 -0.12 2.62"}}}, {"hop": 4, "cell": 3, "between_sites_of": "Ta", "no_binding": "The guest's places with and without the vacancy are 1.2 Å apart, so the difference between two sites might count as binding.", "doubts": ["Some of these results are doubtful; see the notes after them."], "barrier_eV": {"r²SCAN": 0.45, "PBEsol": 0.21, "RPBE": 0.38}, "end_over_start_eV": {"r²SCAN": 0.44, "PBEsol": 0.2, "RPBE": 0.37}, "substitution_energy_eV": {"r²SCAN": 4.62, "PBEsol": 4.85, "RPBE": 4.62}, "barrier_of_the_host's_own_atom_eV": {"r²SCAN": 1.76, "PBEsol": 1.78, "RPBE": 1.61}, "vacancy's_formation_energy_with_no_guest_eV": {"PBEsol": 3.62, "RPBE": 2.88}, "log10_of_the_hop's_rate_per_s": {"100 °C": {"r²SCAN": 6.9, "PBEsol": 10.1, "RPBE": 7.7, "spread": 3.2}, "400 °C": {"r²SCAN": 9.8, "PBEsol": 11.6, "RPBE": 10.3, "spread": 1.8}}, "in_r²SCAN": {"with_no_vacancy": {"distance_from_the_site_Å": 0.3, "neighbours": {"C": {"count": 1, "shortest_Å": 2.8, "mean_Å": 2.8}, "N": {"count": 5, "shortest_Å": 2.32, "mean_Å": 2.49}, "Ta": {"count": 11, "shortest_Å": 2.85, "mean_Å": 3.37}}, "charge_e": 0.63, "volume_Å³": 13.3, "moment_μB": 0.0}, "at_the_start": {"neighbours": {"C": {"count": 1, "shortest_Å": 2.54, "mean_Å": 2.54}, "N": {"count": 4, "shortest_Å": 2.41, "mean_Å": 2.57}, "Ta": {"count": 11, "shortest_Å": 2.92, "mean_Å": 3.56}}, "charge_e": 0.71, "volume_Å³": 15.3, "moment_μB": 0.0, "atoms_near": "N -1.49 -1.89 -0.09; N 2.14 -0.87 0.96; C -1.76 1.45 1.12; N 1.20 -1.51 -1.83; N -0.65 1.81 -1.89; Ta -0.80 2.81 -0.07; Ta 3.00 -0.35 -0.87; Ta -0.44 -2.77 -1.54; Ta 2.30 0.28 2.51; Ta 1.34 -2.53 1.87; N -2.41 -0.69 -2.36; Ta -3.29 -1.15 -0.44"}, "at_the_top": {"neighbours": {"C": {"count": 2, "shortest_Å": 2.29, "mean_Å": 2.48}, "N": {"count": 3, "shortest_Å": 2.38, "mean_Å": 2.53}, "Ta": {"count": 13, "shortest_Å": 3.0, "mean_Å": 3.54}}, "charge_e": 0.68, "volume_Å³": 14.5, "moment_μB": 0.0, "atoms_near": "C -1.43 1.74 -0.41; N 2.26 -0.46 -0.58; N -1.08 -1.58 -1.51; C 1.60 -0.98 1.88; N -1.63 -1.60 1.55; Ta 1.89 -2.32 0.22; Ta -1.20 -2.93 -0.05; Ta 3.09 0.71 0.76; Ta -1.34 2.73 1.38; Ta -0.39 2.98 -1.60; Ta -2.02 0.12 2.80; Ta -0.03 -2.16 2.71; Ta -2.89 -0.93 -1.91; Ta 1.32 0.48 3.30"}, "moving_most_across_the_top": "N, 2.4 Å from the guest", "at_the_end": {"neighbours": {"C": {"count": 2, "shortest_Å": 2.27, "mean_Å": 2.45}, "N": {"count": 3, "shortest_Å": 2.34, "mean_Å": 2.48}, "Ta": {"count": 13, "shortest_Å": 3.02, "mean_Å": 3.53}}, "charge_e": 0.67, "volume_Å³": 14.1, "moment_μB": 0.0}, "jump_Å": 1.68, "neighbours_left_behind": 5, "other_atoms_that_moved_over_1_Å": [], "band": [[0.0, 0.0], [0.3, 0.15], [0.5, 0.21], [1.0, 0.14], [1.4, 0.2], [1.5], [1.7, 0.26]], "other_bands'_tops_eV": ["0.28 (to no well)"], "moved_with_spin": false, "rise_in_the_cell's_pressure_from_start_to_top_GPa": -0.74, "estimated_change_at_a_relaxed_volume_eV": {"barrier": 0.08}}, "notes_on_the_results": {"doubts": ["The end lies under 0.05 eV below the top, on the band or in the single points, so the guest may fall straight back."]}}], "run_times": ["r²SCAN relaxations and elastic bands in our DFT code, for a hop into a vacancy, 4 runs (111 atoms): 32 to 45 s each on one H200.", "searches for lower electronic states, and single points in r²SCAN, PBEsol and RPBE, in our DFT code, 6 runs (111 to 112 atoms): 37 to 116 s each on one H200.", "a search for paths on the learned potential PET-MAD-S 1.6, 4 runs (111 atoms): 61 to 651 s each on 4 vCPUs (AMD EPYC).", "r²SCAN relaxations and elastic bands in our DFT code, for a hop into a vacancy, 4 runs (111 atoms): 19 to 59 s each on one H100.", "searches for lower electronic states, and single points in r²SCAN, PBEsol and RPBE, in our DFT code, 9 runs (111 to 112 atoms): 38 to 133 s each on one H100.", "r²SCAN relaxations in our DFT code, of a guest on the host's site, 4 runs (112 atoms): 254 to 540 s each on 8 vCPUs (AMD EPYC, AMD EPYC 9755).", "r²SCAN relaxation of an element's crystal in our DFT code, 2 runs (1 atoms): 8 to 11 s each on 8 vCPUs (AMD EPYC).", "PBEsol relaxation of an element's crystal in our DFT code, 2 runs (1 atoms): 7 to 8 s each on 8 vCPUs (AMD EPYC).", "RPBE relaxation of an element's crystal in our DFT code, 2 runs (1 atoms): 8 to 9 s each on 8 vCPUs (AMD EPYC)."]}